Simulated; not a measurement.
{"property": "migration barrier of a dopant or an impurity", "host": "WSe2", "host_structure": "bulk 2H", "guest": "Ti", "defect": "interstitial Ti", "charge": 1, "unpaired_electrons": 3, "choice_of_charge": "A rough first look in r²SCAN tried the charges +4, +3, +2, +1 and 0, and set aside +4 and 0, for which it had no lowest form that held its carriers. This one was taken as the lowest of the rest over part of the gap. It needn't be the stable one at a given Fermi level.", "definition": "The highest point of the lowest path that was found on which the guest can travel without end in at least one direction, counted from the defect's lowest form (a form is a relaxed local minimum), at a fixed charge and spin. As for diffusion in equilibrium, the path needn't pass through that form, though a guest that starts there has to get out of it first. The guest may take a host atom's site while that atom stays beside it (within 3.3 Å for the lowest form, unless the path has a lower one, and about 4.7 Å on the way, or 0.3 Å more in the larger cell). It leaves out the energy to form the defect, and any trapping at others.", "method": "Plane-wave PAW DFT in our DFT code, on the host's measured lattice (Schutte et al., 1987, doi:10.1016/0022-4596(87)90057-0), with the supercell fixed and all atoms free, but for one far atom in each layer, whose two coordinates along the layer were fixed to keep the layers in register. Forms were relaxed from many starts and joined by climbing-image elastic bands, in r²SCAN at 420 eV, in 72 sites with one mean-value k-point. The search then went on from its low forms and hops in 192 sites with one mean-value k-point. In all it took 80 relaxations and 56 bands in r²SCAN. r²SCAN's barrier is from single points on the deciding structures, at 520 eV with 2×2×2 k-points. HSE06's adds to each of those the change from r²SCAN to HSE06 in the 72-site cell, where both relaxed the forms and the bands. HSE06 had no search of its own. The number of unpaired electrons was held, and a path on which it changes could be lower. A charged cell has a uniform background, and no correction, which would nearly cancel in a barrier. There is no zero-point, thermal, spin–orbit or added dispersion term.", "known_errors": "Against measured barriers of interstitials, r²SCAN missed 13 in covalent semiconductors, mostly silicon, by 0.11 eV on average (at worst 0.75 too low); 5 of H, Li and He in TiO₂, SnO₂ and In₂O₃ by 0.42 eV on average (at worst 1.15 too low); and 10 loosely measured ones, most in nitrides, by 0.43 eV on average (at worst 1.15 too low). HSE06 did about as well. None was of a halogen or in HfO₂, ZrO₂ or Al₂O₃, and a measured barrier can include trapping or be along a harder direction. The search can miss a lower form or path. A second one, with other random starts and twice the effort, moved 3 of 97 barriers by over 0.1 eV. VASP, on the same structures, came within 0.02 eV of 18 r²SCAN barriers of closed-shell defects in hosts with a gap, on average, and 0.11 at worst.", "migration_barrier_eV": {"r2SCAN": 0.83, "HSE06": 0.8}, "r2SCAN_barrier_is_for_travel": "within the (0 0 1) plane", "directions": {"about": "These are r²SCAN's as relaxed, and those by extent count from form A. Directions and planes are in the conventional cell, and stand for their equivalents, which together may span more dimensions than one path does. All but the lowest had a lighter search, and so are upper bounds.", "r2SCAN_barriers_by_extent_of_travel_eV": {"within the (0 0 1) plane": 0.83}}, "path": {"about": "Structures and energies here are r²SCAN's as relaxed, before the final single points, and energies count from form A. A letter stands for all of a form's copies by symmetry, and a hop may be taken either way. Up to five of the lowest forms are listed, with those on the path. Other atoms than those named may lie well off their sites.", "forms": {"A": {"r2SCAN_energy_eV": 0.0, "is": "Ti between the sites. Nearest to the guest are 6 Se at 2.56 Å."}, "B": {"r2SCAN_energy_eV": 0.78, "is": "Ti between the sites. Nearest to the guest are 4 Se at 2.36 to 2.49 Å."}, "C": {"r2SCAN_energy_eV": 3.18, "is": "Ti between the sites, with a displaced W atom 2.6 Å from it. Nearest to the guest are 4 Se at 2.43 to 2.61 Å, 3 W at 2.48 to 2.63 Å and 2 Se at 2.81 Å."}, "D": {"r2SCAN_energy_eV": 3.29, "is": "Ti 0.7 Å from a site of W, with a displaced W atom 2.4 Å from it. Nearest to the guest are 2 Se at 2.36 Å, 1 W at 2.38 Å, 2 W at 2.74 to 2.85 Å and 4 Se at 2.83 to 2.93 Å."}}, "hops": [{"hop": 1, "between": ["A", "B"], "largest_moves": "Ti by 1.7 Å", "r2SCAN_energies_along_it_eV": [0.0, 0.36, 0.83, 0.79, 0.79], "is_the_highest": true, "its_moments_or_occupations_change_on_the_way": true}], "a_sequence_of_hops_that_repeats": [1, 1], "at_the_highest_saddle": "Nearest to the guest are 3 Se at 2.36 to 2.37 Å and 1 Se at 2.76 Å."}, "r2SCAN_as_relaxed_by_sites_in_the_supercell_eV": {"72": 0.88, "192": 0.83, "72, for the larger cell's form and saddle": 0.88}, "structures": {"about": "The cells are the host's measured ones. The atoms are those within 4.5 Å of the guest, in Å from it, as r²SCAN relaxed them. The saddle needn't lie beside the lowest form.", "space_group": "P6_3/mmc (194)", "conventional_cell_ang": [[3.282, 0.0, 0.0], [-1.641, 2.842, 0.0], [0.0, 0.0, 12.96]], "supercell_ang": [[13.128, 0.0, 0.0], [-6.564, 11.369, 0.0], [0.0, 0.0, 25.92]], "lowest_form": ["Ti 0.00 0.00 0.00", "Se 0.00 -1.90 -1.71", "Se 0.00 1.90 1.72", "Se 1.65 -0.95 1.71", "Se -1.65 0.95 -1.71", "Se -1.65 -0.95 1.71", "Se 1.65 0.96 -1.71", "W 1.67 -0.96 -3.36", "W 0.00 1.93 -3.36", "W -1.67 0.96 3.36", "W 0.00 -1.93 3.36", "W 1.67 0.96 3.36", "W -1.67 -0.96 -3.36", "Se -3.27 -1.89 -1.63", "Se 3.27 1.89 1.63", "Se 3.27 -1.89 -1.63", "Se -3.27 1.89 1.63", "Se 0.00 -3.78 1.63", "Se 0.00 3.78 -1.63"], "highest_saddle": ["Ti 0.00 0.00 0.00", "Se 0.59 -1.79 1.42", "Se -1.26 1.41 1.42", "Se 0.68 0.40 -2.23", "Se 2.12 1.22 1.27", "W 0.48 0.28 3.01", "Se -1.01 -2.45 -1.97", "Se -2.63 0.36 -1.98", "Se -2.71 -1.56 1.33", "Se 2.24 -2.47 -1.99", "Se -1.03 3.18 -1.99", "W 0.62 -1.59 -3.72", "W -1.07 1.34 -3.73", "W -1.12 -2.58 3.03", "W -2.80 0.32 3.03", "Se 3.83 -1.61 1.32", "Se 0.52 4.12 1.32", "Se 3.88 0.36 -1.99", "Se 2.25 3.19 -1.99"]}, "warnings_in_any_run_including_those_set_aside": {"cutoff_below_recommended": "The cutoff of 420 eV is below the recommended 500 eV.", "changed_spin": "The magnetic moment of an atom or the cell changed by 0.4 Bohr magnetons between two SCF runs.", "lost_moment": "At image 1 and image 2 and image 6: An atom or the cell lost its initial magnetic moment.", "changed_orbitals": "An atom's p, d or f electrons moved to other orbitals or atoms between two SCF runs.", "neb_electronic_states": "The barrier may be based on energies from two different electronic states.", "neb_end_point": "The last end point has a residual force of 0.217 eV/Å, so the barrier from this end point is underestimated.", "barrier_in_doubt": "The path is highest at an end point, so it has no barrier, to the accuracy of force_tolerance."}, "run_times": ["a first look at one charge, with several r²SCAN relaxations side by side, in our DFT code (73 atoms): 1,233 s on 16 vCPUs (AMD EPYC).", "a stretch of the search, which is many r²SCAN relaxations and elastic bands, in our DFT code, 5 runs (73 atoms): 3,613 to 7,435 s each on 16 vCPUs (AMD EPYC).", "r²SCAN single point, in our DFT code, 4 runs (73 atoms): 32 to 54 s each on 16 vCPUs (AMD EPYC).", "a stretch of the search, which is many r²SCAN relaxations and elastic bands, in our DFT code, 4 runs (193 atoms): 4,059 to 11,154 s each on 32 vCPUs (Intel Xeon).", "r²SCAN single point, at the higher cutoff and on the finer mesh, in our DFT code, 3 runs (193 atoms): 746 to 794 s each on 32 vCPUs (AMD EPYC).", "relaxations in r²SCAN and then in HSE06, in our DFT code (73 atoms): 537 s on 16 vCPUs (AMD EPYC).", "elastic bands in r²SCAN and then in HSE06, with their ends' relaxations, in our DFT code, 2 runs (73 atoms): 3,184 to 3,421 s each on 16 vCPUs (AMD EPYC).", "elastic bands in r²SCAN and then in HSE06, with their ends' relaxations, in our DFT code, 2 runs (73 atoms): 1,871 to 2,555 s each on 32 vCPUs (AMD EPYC).", "HSE06 single point, in our DFT code (73 atoms): 368 s on 16 vCPUs (AMD EPYC)."]}